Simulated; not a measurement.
{"material": "amorphous SiO₂/largely crystalline HfO₂ with an oxide layer of 75% Gd and 25% In", "family": "dipole layers between amorphous silica and largely crystalline hafnia", "design": {"dopant": "Gd", "codopant": "In", "share": 25}, "added_cations_1e14_per_cm2": {"Gd": 5.44, "In": 1.81}, "method": "Learned potentials made this structure. NEP89 quenched the two films, and PET-MAD relaxed them, and then, with every mass set to 25 u, melted the middle of the stack at 5000 K, held it at 3200 K for 4.5 ps, cooled it to 1400 K in 9 ps and then to 100 K, and relaxed it. r²SCAN in VASP at 420 eV (PAW, Γ point, dipole correction) then relaxed it for up to 12 steps, towards 0.12 eV/Å. Atoms tagged 0 stayed where the potentials put them, and those tagged 2 moved as one body. A threshold shift is the vacuum step of a blank, which is the same stack with a layer of HfO₂, less this stack's. The learned potential is poor for open 4f shells, so it melted Y in place of Gd, and only the DFT relaxation tells the two apart. There Gd is trivalent, with its 4f electrons held in the core, so their levels are left out of the gap. Our DFT code has no PAW file of Eu, Gd or Yb with 4f in the core, so VASP calculated these cells. The undoped ones are our DFT code's.", "check_against_measurements": "This method missed its check: for six elements, differences between mean shifts were 0.32 V off, where 0.25 was allowed and predicting no change gives 0.44. That supports a large change's direction, and not its size. The other quantities are unchecked. Measured with Gd alone, in other stacks: about −0.35 V from a cap of unknown dose, though +0.11 V without the gate's silicon overlayer (Caraveo-Frescas et al., Applied Physics Letters, 2012). No measured shift was compared for In.", "limits": "There is no silicon channel, gate metal or fixed charge, and the layer was put at the interface by hand. The potentials have no explicit long-range electrostatics. PET-MAD's energies favour large dipoles more than r²SCAN's do, so it probably exaggerates differences between layers. The slab's free faces can set its gap. The melt's height is fixed by an assumed volume for each oxide, which the added thickness mostly repeats.", "note": "This is one small glass. Its step scatters from glass to glass by 0.6 to 1.2 V, depending on the layer, so only the mean of many is a prediction. A state's shares are of its weight inside VASP's PAW spheres, and another division would give other shares.", "zero_of_the_shifts": "The blank only adds HfO₂ to HfO₂, which should shift nothing, yet its vacuum step lies 0.26 ± 0.05 V from that of the stack with no layer, for an unknown cause. So the zero of these shifts is unsure by about that much, and those from the blank were mostly more negative than the measured ones.", "threshold_shift_of_all_cells_V": {"mean": -0.324, "standard_error": 0.075, "cells": 127, "mean_from_the_stack_with_no_layer": -0.064}, "left_out_of_the_mean_because": "the gap was under 0.2 eV", "r2SCAN": {"vacuum_step_hafnia_less_silica_eV": -0.889, "slab_gap_eV": 0.021, "highest_filled_state_shares": {"Si": 0.0, "O": 0.87, "Hf": 0.04, "Gd": 0.02, "In": 0.07}, "lowest_empty_state_shares": {"Si": 0.01, "O": 0.61, "Hf": 0.01, "Gd": 0.02, "In": 0.35}, "threshold_shift_V": -1.133, "largest_force_left_eV_per_angstrom": 1.189, "dopants": {"Gd": {"effective_coordination_number": 5.67, "oxygen_bond_angstrom": 2.279, "share_of_its_oxygens_on_Si": 0.48, "share_of_its_oxygens_on_Hf": 0.67}, "In": {"effective_coordination_number": 3.43, "oxygen_bond_angstrom": 2.153, "share_of_its_oxygens_on_Si": 0.5, "share_of_its_oxygens_on_Hf": 0.5}}, "Si_O_Si_bridges": 39, "oxygens_on_one_Si": 18, "O_O_bonds": 0}, "structure_from_the_learned_potentials": {"cell_angstrom": [10.5, 10.5, 29.0], "elements": "Si O Si O Si O Si Si O O O Si O Si O O O Si O O O O Si O Si O O O O Si O O O O O O Si Si Si Si Si O O O O O Si O O O O O O O O O Si O O O Si Si O O O Si O Si O O Si Si O O Hf Hf O O Hf O Hf O O O O Hf Hf O Hf O Hf O O Hf O O O O O Hf O Hf O O O O Hf O O O O Hf O O Hf O O Hf Hf O O Hf O Hf Hf O Hf O O O Hf O O O Hf O O O O O O Hf Hf O Gd O In O O Gd In O O Gd O O Gd O O Gd Gd O O O", "tags": "01010000111111011111110110011001001011101000011110000010000101001101001012122112212112211222111221112121111122121111221112221212122122122212122211111111111111111111", "positions_angstrom": [[3.743, 9.258, 7.342], [5.565, 3.233, 11.106], [0.996, 9.025, 6.501], [2.734, 0.449, 12.202], [5.669, 6.847, 7.509], [3.729, 0.395, 7.556], [1.188, 6.043, 6.182], [9.689, 3.949, 5.95], [8.172, 5.742, 13.923], [1.927, 6.373, 12.592], [0.667, 2.122, 11.242], [8.737, 1.384, 9.414], [1.305, 8.184, 10.743], [1.991, 1.272, 10.981], [6.398, 7.084, 8.934], [1.598, 10.335, 17.821], [4.779, 1.761, 13.102], [5.259, 5.008, 14.582], [0.291, 4.554, 10.012], [6.691, 10.241, 14.888], [6.161, 4.012, 13.616], [9.754, 8.196, 15.648], [3.985, 4.706, 6.303], [8.525, 1.463, 15.84], [10.378, 9.254, 14.534], [5.349, 4.508, 5.377], [6.988, 3.467, 7.211], [8.949, 0.366, 10.572], [0.748, 10.344, 15.402], [10.188, 5.199, 8.616], [9.614, 4.097, 7.577], [1.063, 8.425, 13.637], [8.946, 6.193, 8.9], [3.477, 3.138, 6.541], [9.733, 3.862, 12.468], [4.702, 2.614, 8.623], [6.006, 2.708, 12.618], [8.24, 6.701, 12.607], [4.626, 2.267, 10.194], [4.295, 1.884, 7.238], [7.091, 0.726, 16.087], [2.595, 9.152, 6.193], [4.532, 5.652, 7.553], [8.241, 4.316, 5.245], [0.747, 9.041, 8.112], [3.037, 2.457, 10.527], [10.115, 3.368, 11.011], [8.049, 8.431, 10.437], [9.806, 7.1, 12.254], [8.18, 1.117, 6.206], [0.695, 7.567, 5.834], [9.844, 1.242, 8.216], [0.072, 10.287, 6.013], [0.232, 5.026, 5.364], [1.798, 0.132, 9.85], [2.716, 5.594, 5.778], [6.854, 4.629, 6.059], [5.634, 1.477, 6.426], [7.288, 1.22, 8.617], [7.41, 1.967, 12.77], [9.772, 1.103, 6.564], [4.374, 0.421, 12.258], [5.046, 8.304, 7.006], [3.22, 8.6, 8.736], [7.622, 6.051, 11.227], [7.788, 6.987, 9.85], [6.85, 6.189, 6.569], [1.738, 9.074, 9.421], [0.929, 5.877, 7.792], [10.278, 2.436, 5.766], [0.856, 7.541, 12.241], [7.044, 1.832, 7.121], [9.476, 1.258, 20.143], [3.058, 3.112, 21.742], [2.719, 10.042, 16.1], [1.81, 6.604, 23.329], [5.913, 4.858, 23.753], [3.855, 8.748, 15.041], [8.265, 10.076, 19.554], [0.663, 4.854, 23.755], [1.81, 3.106, 23.329], [4.292, 1.368, 20.021], [8.308, 3.105, 21.743], [1.254, 2.84, 16.94], [6.564, 3.37, 18.789], [9.722, 8.354, 22.225], [7.06, 3.106, 23.329], [4.266, 8.508, 20.029], [2.811, 3.126, 19.62], [0.665, 8.354, 23.749], [4.472, 8.358, 22.224], [5.587, 10.108, 21.939], [4.324, 4.811, 20.032], [0.332, 4.594, 17.408], [9.42, 4.674, 15.959], [0.665, 1.356, 23.752], [8.307, 6.609, 21.742], [3.244, 1.282, 15.566], [1.633, 4.701, 19.17], [2.795, 10.182, 19.538], [3.106, 4.86, 23.701], [5.576, 1.535, 18.371], [0.336, 6.602, 21.939], [4.204, 10.1, 17.888], [9.47, 9.887, 17.978], [1.635, 8.406, 19.432], [5.557, 8.472, 18.085], [9.501, 8.377, 20.14], [0.338, 3.106, 21.939], [3.056, 10.105, 21.741], [7.373, 7.982, 13.166], [9.722, 4.854, 22.226], [9.164, 4.844, 20.151], [6.87, 10.399, 17.604], [5.762, 8.523, 14.404], [5.993, 1.881, 16.415], [8.357, 1.36, 23.7], [1.809, 10.104, 23.326], [8.492, 6.682, 19.596], [1.864, 5.282, 16.299], [7.027, 1.193, 19.744], [9.723, 1.357, 22.225], [5.914, 1.356, 23.754], [7.058, 6.607, 23.328], [8.353, 2.923, 19.661], [3.107, 8.356, 23.699], [5.485, 4.91, 18.072], [3.106, 1.358, 23.694], [1.804, 1.468, 19.748], [8.354, 4.857, 23.697], [4.472, 4.858, 22.226], [4.499, 6.72, 17.986], [8.358, 8.357, 23.701], [8.306, 10.108, 21.743], [0.421, 8.473, 17.793], [5.586, 3.107, 21.94], [3.057, 6.607, 21.742], [5.915, 8.359, 23.752], [9.54, 3.076, 18.137], [0.334, 10.105, 21.939], [9.882, 6.639, 18.011], [4.474, 1.356, 22.223], [7.06, 10.107, 23.33], [5.586, 6.608, 21.938], [2.918, 6.625, 19.527], [7.202, 5.973, 18.243], [2.994, 5.429, 10.841], [7.057, 8.364, 19.404], [8.888, 2.882, 10.059], [8.286, 6.556, 16.061], [3.009, 3.238, 15.986], [3.72, 4.509, 14.561], [1.885, 8.024, 16.56], [2.633, 6.754, 14.836], [9.41, 9.92, 13.484], [4.938, 0.739, 10.706], [8.534, 3.52, 14.184], [6.409, 7.936, 16.308], [5.188, 9.625, 12.696], [7.803, 10.019, 12.099], [10.354, 1.238, 17.14], [4.062, 3.2, 17.915], [5.92, 4.907, 16.068], [5.052, 6.544, 14.127]]}, "structure_after_r2SCAN": {"cell_angstrom": [10.5, 10.5, 29.0], "elements": "Si O Si O Si O Si Si O O O Si O Si O O O Si O O O O Si O Si O O O O Si O O O O O O Si Si Si Si Si O O O O O Si O O O O O O O O O Si O O O Si Si O O O Si O Si O O Si Si O O Hf Hf O O Hf O Hf O O O O Hf Hf O Hf O Hf O O Hf O O O O O Hf O Hf O O O O Hf O O O O Hf O O Hf O O Hf Hf O O Hf O Hf Hf O Hf O O O Hf O O O Hf O O O O O O Hf Hf O Gd O In O O Gd In O O Gd O O Gd O O Gd Gd O O O", "tags": "01010000111111011111110110011001001011101000011110000010000101001101001012122112212112211222111221112121111122121111221112221212122122122212122211111111111111111111", "positions_angstrom": [[3.743, 9.258, 7.342], [5.631, 3.122, 10.943], [0.996, 9.025, 6.501], [2.815, 0.328, 12.07], [5.669, 6.847, 7.509], [3.729, 0.395, 7.556], [1.188, 6.043, 6.182], [9.689, 3.949, 5.95], [8.141, 5.476, 13.656], [2.001, 6.072, 12.105], [0.73, 2.056, 11.178], [8.742, 1.362, 9.394], [1.3, 8.04, 10.543], [2.042, 1.197, 10.922], [6.398, 7.084, 8.934], [1.53, 10.196, 17.193], [5.001, 1.442, 12.781], [5.261, 4.83, 14.026], [0.38, 4.453, 9.937], [6.712, 10.077, 14.178], [6.264, 3.757, 13.337], [9.805, 8.084, 15.182], [3.985, 4.706, 6.303], [8.565, 1.249, 15.157], [10.525, 9.028, 14.08], [5.349, 4.508, 5.377], [6.988, 3.467, 7.211], [9.075, 0.268, 10.44], [0.872, 10.198, 14.799], [10.188, 5.199, 8.616], [9.614, 4.097, 7.577], [1.219, 8.049, 13.335], [8.946, 6.193, 8.9], [3.477, 3.138, 6.541], [10.007, 3.883, 12.443], [4.702, 2.614, 8.623], [6.155, 2.484, 12.354], [8.314, 6.441, 12.404], [4.63, 2.196, 10.13], [4.295, 1.884, 7.238], [7.086, 0.583, 15.377], [2.595, 9.152, 6.193], [4.532, 5.652, 7.553], [8.241, 4.316, 5.245], [0.747, 9.041, 8.112], [3.062, 2.503, 10.563], [10.163, 3.28, 10.99], [8.113, 8.292, 10.412], [9.88, 6.737, 11.978], [8.18, 1.117, 6.206], [0.695, 7.567, 5.834], [9.844, 1.242, 8.216], [0.072, 10.287, 6.013], [0.232, 5.026, 5.364], [1.844, 0.093, 9.786], [2.716, 5.594, 5.778], [6.854, 4.629, 6.059], [5.634, 1.477, 6.426], [7.288, 1.22, 8.617], [7.586, 1.82, 12.375], [9.772, 1.103, 6.564], [4.44, 0.182, 11.957], [5.046, 8.304, 7.006], [3.22, 8.6, 8.736], [7.597, 5.84, 11.086], [7.754, 6.884, 9.82], [6.85, 6.189, 6.569], [1.746, 9.042, 9.378], [0.929, 5.877, 7.792], [10.278, 2.436, 5.766], [0.897, 7.264, 11.929], [7.044, 1.832, 7.121], [9.437, 1.201, 19.399], [3.054, 3.039, 21.034], [2.772, 9.871, 15.562], [1.805, 6.53, 22.62], [5.908, 4.785, 23.044], [3.818, 8.555, 14.431], [8.208, 9.99, 18.878], [0.659, 4.781, 23.047], [1.806, 3.033, 22.62], [4.295, 1.327, 19.296], [8.303, 3.032, 21.034], [1.221, 2.763, 16.319], [6.547, 3.28, 17.994], [9.717, 8.281, 21.516], [7.055, 3.033, 22.621], [4.272, 8.412, 19.308], [2.781, 3.014, 18.949], [0.661, 8.281, 23.041], [4.468, 8.285, 21.516], [5.582, 10.034, 21.231], [4.282, 4.727, 19.315], [0.293, 4.498, 16.926], [9.376, 4.62, 15.566], [0.66, 1.283, 23.043], [8.302, 6.536, 21.034], [3.378, 1.065, 14.994], [1.533, 4.559, 18.652], [2.756, 10.118, 18.891], [3.102, 4.786, 22.992], [5.522, 1.49, 17.584], [0.331, 6.529, 21.231], [4.138, 10.018, 17.223], [9.361, 9.785, 17.283], [1.604, 8.384, 18.906], [5.431, 8.388, 17.515], [9.518, 8.3, 19.396], [0.333, 3.033, 21.23], [3.052, 10.032, 21.033], [7.595, 7.748, 13.049], [9.718, 4.781, 21.517], [9.161, 4.738, 19.423], [6.73, 10.287, 16.832], [5.726, 8.281, 13.865], [6.092, 1.849, 15.615], [8.352, 1.286, 22.992], [1.804, 10.031, 22.618], [8.45, 6.598, 18.947], [1.939, 5.16, 15.913], [6.985, 1.103, 18.934], [9.718, 1.284, 21.516], [5.91, 1.283, 23.046], [7.054, 6.534, 22.619], [8.273, 2.842, 18.962], [3.102, 8.283, 22.991], [5.381, 4.864, 17.498], [3.102, 1.285, 22.986], [1.761, 1.376, 19.039], [8.349, 4.784, 22.989], [4.468, 4.784, 21.517], [4.367, 6.647, 17.273], [8.353, 8.284, 22.992], [8.302, 10.035, 21.035], [0.331, 8.363, 17.288], [5.582, 3.034, 21.232], [3.053, 6.534, 21.034], [5.911, 8.286, 23.043], [9.462, 2.929, 17.416], [0.329, 10.032, 21.23], [9.869, 6.52, 17.445], [4.47, 1.283, 21.515], [7.056, 10.034, 22.621], [5.581, 6.535, 21.229], [2.775, 6.538, 18.796], [7.095, 5.906, 17.677], [2.607, 4.902, 10.456], [7.032, 8.303, 18.722], [8.912, 2.846, 10.076], [8.181, 6.58, 15.582], [2.986, 3.008, 15.346], [3.73, 4.303, 13.953], [1.895, 7.856, 16.153], [2.746, 6.524, 14.46], [9.75, 9.587, 12.825], [4.794, 0.624, 10.395], [8.558, 3.285, 13.95], [6.288, 7.819, 15.738], [5.222, 9.323, 12.142], [7.911, 9.848, 11.958], [10.366, 1.089, 16.498], [4.042, 3.078, 17.23], [5.781, 4.858, 15.546], [5.088, 6.323, 13.422]]}, "run_times": ["melt and quench of 2 cells with the learned potential PET-MAD, 64 runs (164 atoms): 2,525 to 8,018 s each on 4 vCPUs (AMD EPYC, Intel Xeon).", "r²SCAN relaxation in VASP, 128 runs (164 atoms): 1,011 to 12,956 s each on 16 vCPUs (AMD EPYC, Intel Xeon).", "HSE06 single point in VASP, 4 runs (164 atoms): 1,352 to 2,880 s each on 16 vCPUs (AMD EPYC)."]}